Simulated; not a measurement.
{"formula": "RbKPaBr6", "space_group": "P-31c", "property": "Bader charges", "method": {"name": "r²SCAN+rVV10, with Bader's analysis of the density", "program": "our DFT code", "known_error": "In our tests on over 100 crystals, our DFT code's and VASP's mean charges of an element differed by 0.01 e in the median, and by about 0.3 e at most, in perchlorates, where our DFT code's match a calculation with all the electrons."}, "notes": ["A Bader charge is not an oxidation state: in a salt it's usually smaller, and in an alloy it also counts how the atoms share the space.", "Our own script averages the atoms' charges, and gives any maximum of the density on a bond between two like atoms of a non-metal or metalloid to those atoms.", "The values leave out spin–orbit coupling.", "The remaining notes are on the crystal's structure and ground state.", "Few compounds of Pa have been made, so a missing competing phase is likelier than usual.", "A partly filled 5f shell has several states in r²SCAN, and a calculation can end in one that is up to 0.1 eV per atom above the lowest, with another gap and another ranking of the magnetic orders.", "r²SCAN puts the filled 5f levels of protactinium too high and the empty ones too low, so the real gap may be much wider than r²SCAN's, as it was by 1.5 to 2 eV in our tests of three dioxides.", "With spin–orbit coupling a gap in r²SCAN+rVV10 is usually too narrow, so it needn't be nearer the real one than the gap without.", "r²SCAN+rVV10 can choose the wrong magnetic order, or give one to a crystal that really has none."], "caution": "The crystal's structure or ground state is in some doubt; see the notes after the results.", "structure": {"cell": {"a": 8.044, "c": 13.056}, "sites": [["Rb", "2b", 0, 0, 0], ["K", "2c", "1/3", "2/3", 0.25], ["Pa", "2d", "2/3", "1/3", 0.25], ["Br", "12i", 0.0424, 0.3867, 0.6266]], "relaxed_in": "r²SCAN+rVV10", "starting_structure": "a calculated one from the Alexandria database"}, "values": {"mean_charges_e": {"Rb": 0.87, "K": 0.85, "Pa": 2.34, "Br": -0.68}, "mean_basin_volumes_Å3": {"Rb": 29.5, "K": 22.3, "Pa": 20.8, "Br": 44.6}}, "ground_state": {"method": "r²SCAN+rVV10", "program": "our DFT code", "energy_above_hull_meV_per_atom": 43, "magnetic_order": "ferromagnetic", "kind_of_order_is_decided_in_this_method": false}, "notes_on_the_results": {"notes": ["The basins leave out 7% of the cell, where the density is under 0.001 electrons per bohr³.", "The remaining notes are on the crystal's structure and ground state.", "The ground state's moments on protactinium are the spins alone, without the orbital moments that spin–orbit coupling brings. The real moments on protactinium, and their order, may be quite different, or they may vanish.", "The magnetic order is undecided, since the lowest states are too close to rank with confidence. The spins lie 8.0 Å or more apart and hardly couple, so they would be paramagnetic at all but the lowest temperatures."]}, "run_times": {"this_property": ["Our DFT code, r²SCAN+rVV10 single point with Bader charges (18 atoms, 75 k-points, spin-polarised): 73 s on 16 vCPUs (Intel Xeon)."]}}